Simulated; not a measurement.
{"formula": "Ba3MnHf2O9", "space_group": "P-3m1", "property": "band gap", "method": {"name": "HSE06, without phonons or spin–orbit coupling, but for the values that name the coupling", "program": "dft", "known_error": "In our tests on 44 magnetic insulators of 3d metals, HSE06 missed the measured gap, mostly an edge of absorption, by 0.7 eV on average, and was usually too wide."}, "notes": ["Whether the gap is direct is judged in the zone of the magnetic cell, which is twice as large as the crystal's primitive cell and folds its bands.", "Excitations within a partly filled d shell can absorb light far below this gap.", "That is with the moments along c, and is only an estimate, since a magnet's band edges may be other states in the two methods.", "The remaining notes are on the crystal's structure and ground state.", "r²SCAN+U can choose the wrong magnetic order, or give one to a crystal that really has none."], "values": {"band_gap_eV": 3.56, "gap_type": "indirect, but nearly direct", "least_direct_gap_eV": 3.59, "band_gap_with_spin_orbit_eV": 3.55, "sizes_of_the_largest_moments_within_atomic_spheres_μB": {"Mn": 2.69}}, "structure": {"cell": {"a": 5.765, "c": 7.068}, "sites": [["Ba", "1a", 0, 0, 0], ["Ba", "2d", "1/3", "2/3", 0.3369], ["Mn", "1b", 0, 0, 0.5], ["Hf", "2d", "1/3", "2/3", 0.8252], ["O", "3e", 0.5, 0, 0], ["O", "6i", 0.1597, 0.8403, 0.6581]], "relaxed_in": "r²SCAN+U (U = 1.7 eV on Mn)", "starting_structure": "a calculated one from the Alexandria database"}, "ground_state": {"method": "r²SCAN+U", "program": "dft", "energy_above_hull_meV_per_atom": 33, "band_gap_eV": 2.42, "band_gap_with_spin_orbit_eV": 2.41, "magnetic_order": "antiferromagnetic"}, "notes_on_the_results": {"notes": ["The gap with spin–orbit coupling is HSE06's, less the 0.01 eV that the coupling takes from the gap in r²SCAN+U on this structure."]}, "run_times": {"this_property": ["HSE06 single point with band energies (30 atoms, 18 k-points, bands at 8 k-points, spin-polarised): 95 s on 16 vCPUs (AMD EPYC)."]}}